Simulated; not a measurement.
{"formula": "AgOsF6", "space_group": "R-3", "property": "Mössbauer parameters", "of": {"nucleus": "189Os"}, "method": {"name": "r²SCAN", "program": "dft", "known_error": "These runs use the DFT code's usual PAW data, as the ground state did."}, "notes": ["The parameters are for atoms at rest. Velocities are for the γ ray of 36.2 keV. The coupling is eQVzz, for the ground level's tabulated quadrupole moment Q of +860 mb (Stone, IAEA, INDC(NDS)-0833, 2021).", "The hyperfine field rests on the calculated magnetic order, leaves out its orbital and dipolar parts, which can be as large, and isn't given as a value. It has hardly been tested at this nucleus, and may be several times off.", "The isomer shift is against a source of ¹⁸⁹Ir, from the density at the nucleus by a straight line that is fitted to the measured shifts of 5 sites. So few sites, none of them in an alloy, make the known error itself unsure, and three of them are complex ions, which we calculated in salts of our own choice. We haven't compared this nucleus's calculated couplings with measured ones.", "Spin–orbit coupling is left out, which can move the gradients at and beside Os. In our tests it moved some heavy elements' by next to nothing, and Bi's in Bi₂Se₃ by over half.", "The gradients are those of the magnetic state, whose order, uneven filling of the orbitals or slight distortion can give a site a gradient or an asymmetry that the structure's symmetry forbids.", "The gradient at Os depends on how its open d shell is filled, which spin–orbit coupling, left out here, can change. In our tests on four salts of Fe with nearly degenerate d orbitals, the splittings were mostly 1.6 to 3 times too large.", "The remaining notes are on the crystal's structure and ground state.", "With spin–orbit coupling a gap in r²SCAN is usually too narrow, so it needn't be nearer the real one than the gap without.", "The magnetic orders were compared without spin–orbit coupling, which is strong on Os, and can change which is lowest.", "r²SCAN can choose the wrong magnetic order, or give one to a crystal that really has none."], "caution": "The crystal's structure or ground state is in some doubt; see the notes after the results.", "structure": {"cell": {"a": 5.224, "c": 15.421}, "sites": [["Ag", "3a", 0, 0, 0], ["Os", "3b", 0, 0, 0.5], ["F", "18f", 0.0201, 0.3037, 0.4284]], "relaxed_in": "r²SCAN", "starting_structure": "a guess, made by putting other elements into another crystal's structure, and relaxing or resizing it with learned potentials"}, "values": {"sites": {"Os": {"isomer_shift_mm_per_s": 0.35, "quadrupole_coupling_mm_per_s": -0.62, "Vzz_1e21_V_per_m2": -0.88, "asymmetry": 0.09, "Vzz_axis": "along c", "contact_hyperfine_field_T": null}}}, "ground_state": {"method": "r²SCAN", "program": "dft", "energy_above_hull_meV_per_atom": 0, "magnetic_order": "antiferromagnetic"}, "notes_on_the_results": {"notes": ["At Os the calculation gives a contact hyperfine field of size 131.7 T.", "By Löwdin's projections in the DFT code, Os's d orbitals hold 5.36 electrons, and dxy + dx²−y² − (dxz + dyz)/2 − dz² is +0.02, with z along the axis of Vzz. These counts move charge from anions to cations, so they compare only between sites with like neighbours, and to about 0.03 electron. A positive imbalance makes Vzz more positive, but uneven p orbitals, which aren't counted, often outweigh it.", "The remaining notes are on the crystal's structure and ground state.", "The crystal's relaxation began in space group P-1 with 8 atoms in the primitive cell, and ended within 0.03 Å of the higher symmetry of space group R-3.", "Without a U, the gap in r²SCAN of a compound with moments on an open d shell can be several times too narrow."]}, "run_times": {"this_property": ["r²SCAN single point with electric field gradients (16 atoms, 160 k-points, spin-polarised): 23 s on 16 vCPUs (Intel Xeon).", "r²SCAN single point (16 atoms, 160 k-points, spin-polarised): 22 s on 16 vCPUs (AMD EPYC).", "Together these used 12 vCPU-minutes."]}}